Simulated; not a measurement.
{"formula": "LaSiBO5", "space_group": "P3_1", "property": "point defect", "of": {"defect": "Si on B's site"}, "method": {"name": "r²SCAN supercell at one k-point, searched from several starting structures in PBEsol, corrected for its size, and set against HSE06's band edges", "program": "VASP 6.6.1, with our DFT code for the band edges and the permittivity, and pydefect 0.10.1 for the correction"}, "notes": ["Charges from +1 to −1 were calculated, in a supercell of 72 atoms whose images lie 9.6 Å apart. There, at one mean-value k-point, away from Γ, VASP relaxed eleven defect structures with PBEsol, and then, with r²SCAN, the best at each charge that the defect held. A relaxation stops, often at its first step in the second functional, once it is predicted to gain under 4 meV more in the first or 8 meV in the second, and that gain is counted. One that runs out of steps may have up to 50 meV left. The size correction (after Kumagai and Oba) uses a static permittivity of 10.4 to 11.8 by axis.", "The remaining notes are on the crystal's structure and ground state.", "The gap in r²SCAN is typically 20 to 30% too narrow, by our tests."], "caution": "Some of these results are doubtful; see the notes after them.", "structure": {"cell": {"a": 6.89, "c": 6.738}, "sites": [["La", "3a", -0.0008, 0.4093, 0], ["Si", "3a", -0.002, 0.4135, 0.5016], ["B", "3a", 0.1011, 0.1133, 0.3123], ["O", "3a", -0.0513, 0.9476, 0.4518], ["O", "3a", 0.1348, 0.6068, 0.6611], ["O", "3a", 0.1532, 0.3465, 0.361], ["O", "3a", 0.3324, 0.1414, 0.3137], ["O", "3a", 0.5458, 0.3987, 0.6716]], "relaxed_in": "r²SCAN", "starting_structure": "a measured one from the Crystallography Open Database"}, "values": {"host_band_gap_eV": 7.18, "stable_charges": [1, -1], "transition_levels": [{"charges": "+1/-1", "above_valence_band_eV": 5.09, "below_conduction_band_eV": 2.08}], "formation_energy_with_fermi_level_at_valence_band_top_eV": {"+1": -3.12, "0": 2.24, "-1": 7.07}, "formation_energy_with_fermi_level_in_mid_gap_eV": 0.47, "growth_for_these_energies": {"favours_the_defect": "most", "chemical_potentials_from_elements_at_0_K_eV": {"Si": -0.21, "B": -0.15}, "in_equilibrium_with": ["solid SiO₂ from the Materials Project", "solid LaB₆ from the Materials Project", "solid La₂Si₂O₇ from the Materials Project"]}, "opposite_growth": {"chemical_potentials_from_elements_at_0_K_eV": {"Si": -7.07, "B": -4.92}, "in_equilibrium_with": ["O₂ gas at 1000 K and 1 bar", "solid La₄B₁₄O₂₇ from the Materials Project", "solid LaBO₃ from the Materials Project"], "adds_to_formation_energy_eV": 2.1}, "capture_of_a_carrier": {"charge_before": -1, "captures": "hole", "zero_phonon_line_eV": 4.83, "relaxation_energy_eV": 1.66, "mean_phonon_energy_meV": 70, "huang_rhys_factor": 23.8, "classical_barrier_to_nonradiative_capture_eV": 1.51, "emission_peak_if_radiative_eV": 3.17, "emission_width_at_300_K_eV": 0.86}}, "ground_state": {"method": "r²SCAN", "program": "our DFT code", "energy_above_hull_meV_per_atom": 0, "magnetic_order": "none"}, "notes_on_the_results": {"notes": ["Aligned by the mean electrostatic potential, HSE06's valence-band top lies 0.86 eV below r²SCAN's, and its conduction-band bottom 1.05 eV above r²SCAN's, whose gap is 5.28 eV with the supercell's settings. Unless it is said below, a deep level stays put while those edges move, so its depth changes by that edge's shift.", "The level (+1/−1) takes more than one electron at once (negative U), and there the charge 0 lies 0.27 eV higher.", "At a charge of +1, it has 4 O at 1.59 to 1.62 Å, where B had 4 O at 1.44 to 1.51 Å. At a charge of −1, it has 4 O at 1.71 to 1.98 Å, where B had 4 O at 1.44 to 1.51 Å, and lies 0.5 Å off the site, and 2 O atoms have moved 0.6 to 0.8 Å away from the defect's site.", "At a charge of −1 the defect can capture a hole from the valence-band top, which frees 4.83 eV. The atoms then move, by 2.6 amu^½ Å in mass-weighted distance, and give 1.66 eV to phonons, so the emission peaks at 3.17 eV. Of that relaxation, 0.44 eV is the correction for the cell's size, mostly for the ions' polarisation beyond it. The motion and its forces are only those within the cell. By the forces that set off that motion, the phonons' mean energy is 70 meV, and so the Huang–Rhys factor is 24. That makes the band 0.80 eV wide at half its height in the cold, and 0.86 eV at 300 K. The two states' parabolas cross 1.5 eV up, which is the classical barrier to capture without light. Any error in HSE06's gap passes into these energies. This capture is at the level (0/−1), 4.83 eV above the valence-band top and 2.35 eV below the conduction-band bottom. That isn't among the levels above, since the state at a charge of 0 misses being stable by 0.27 eV where it comes nearest. In that state, with one unpaired electron and 89% of the atoms' spin on one Si, one La and two O, it has 4 O at 1.66 to 1.75 Å, where B had 4 O at 1.44 to 1.51 Å, and lies 0.3 Å off the site. Stiff modes rule the phonons' mean energy, so the Huang–Rhys factor is a lower bound. The hole is taken from its band's edge, though by this method it first traps itself in this crystal, by 0.99 eV, which would lower the zero-phonon line by as much. In our tests in GaN, this method's emission peaks were 0.15 to 0.9 eV too low.", "Much of the conduction-band bottom lies on La, whose 4f levels r²SCAN misplaces, so the defect's levels are less sure than usual.", "O₂ is taken as no richer than at 1000 K and 1 bar, and all else is at 0 K. With the Fermi level less than 3.12 eV above the valence-band top, or less than 0.11 eV below the conduction-band bottom, its energy is below zero, so it would form until it had pushed the Fermi level back.", "Only the nearest neighbours are listed, so longer bonds may be left out. HSE06 often makes so wide a gap too narrow, by a few tenths of an eV or, in the widest, by over 2 eV, so levels may lie further from one edge or both than is given, and one just inside the true gap may be missed. The edges' error also passes into the formation energies of charged states, and of those with a shallow or localised carrier.", "The remaining notes are on the crystal's structure and ground state.", "The crystal's relaxation moved far from the starting structure."], "on_the_method": {"known_error": "This sort of defect wasn't checked systematically, but donors' levels deeper than 0.1 eV were 0.4 eV from measured ones on average, and anion vacancies' 0.6 eV; formation energies were 0.5 eV off for Schottky and Frenkel pairs, nearly all in halides, and a like calculation of neutral oxygen vacancies was 0.8 eV off."}}, "run_times": {"this_property": ["Our DFT code, r²SCAN single point (24 atoms, 4×4×4 k-mesh): 14 s on 4 vCPUs (AMD EPYC).", "Our DFT code, HSE06 single point with band energies (24 atoms, 18 k-points, bands at 6 k-points): 1.7 min on 16 vCPUs (AMD EPYC).", "Our DFT code, r²SCAN single point with band energies (24 atoms, 81 k-points, bands at 4 k-points): 20 s on 4 vCPUs (AMD EPYC).", "Our DFT code, r²SCAN DFPT Γ-point phonons, permittivity and Born charges with their ground state (24 atoms, 4×4×4 k-mesh, further k-points of its own for the field's response): 64 s on 16 vCPUs (AMD EPYC).", "pydefect, finite-size charge corrections, 11 runs: 2 to 3 s each on 4 vCPUs, summing to 29 s.", "Its runs, timed or not, include those on the perfect crystal, and any on an element, but not those behind its hull of competing phases."]}}